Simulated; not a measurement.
{"material": "amorphous La₅₀Ti₅₀ oxide", "nominal_atomic_percent": {"La": 18.18, "O": 63.64, "Ti": 18.18}, "how_its_cells_were_made": "The learned potential PET-MAD-S 1.6 cooled 6 melts of about 99 atoms (starting temperature 3400 to 3900 K) at 75 to 86 K/ps, with its pressure corrected to DFT's, to 45% of their starting temperature, and then to 300 K in a few ps. VASP, in r²SCAN+rVV10 without spin, then relaxed each glass's atoms and volume at 0 K. Springs kept the hot anions from pairing. So fast a quench leaves more disorder than a real glass has, and the composition may really crystallise or unmix.", "cells": 6, "density": {"method": "The volume that VASP's r²SCAN+rVV10 gave after the learned potential's quench.", "known_error": "It was 4% from the measured density (root mean square) in 45 oxide glasses and dense films.", "g_per_cm3": 5.23}, "thermal_conductivity": {"method": "Calculated by the harmonic theory of Allen and Feldman, in r²SCAN+rVV10 without spin, by our plane-wave PAW DFT code. That relaxed each cell's atoms again at its volume, to 0.003 eV/Å, and found its force constants by perturbation theory, at 500 eV and Γ. They were interpolated to 4×4×4 wavevectors, with the long-ranged forces of the Born charges. A mode's diffusivity sums its couplings to the others by the heat flux, and we gave that sum's delta function a Gaussian's standard deviation of 1 meV, which is four spacings of the lower half of the modes. The modes have Bose–Einstein statistics, and the structure is frozen at every temperature. Anharmonicity, the long free paths of sound waves, any electrons' heat and a film's interfaces are left out.", "known_error": "It usually reads low, and it failed its check on films. For about 55 bulk oxide glasses at room temperature, it gave a median 0.8 of the measured value, and 0.65 to 1.1 for eight in ten. About a quarter of those were measured as diffusivities, which we multiplied by our own heat capacities. For 19 oxide and nitride films the median was 0.8 too, but that range was 0.5 to 1.6, and it predicted the changes between one laboratory's films no better than assuming none. In–Zn and In–Ga–Zn oxides read 0.45 to 0.75, and no oxide of Hf or Zr could be checked. Other temperatures are nearly unchecked, and the cold values can be much lower still, as Si₃N₄'s was at 100 K.", "numerical_tests": "In tests on three to fourteen oxide cells each, other k-points, a higher cutoff or HSE06 moved the value at 300 K by under 2%. Twice the atoms moved Al₂O₃'s by 2%, and SiO₂'s by −1 ± 8%. VASP's force constants, with our own sum, agreed within 3% in two cells.", "at_300_k_w_per_m_k": 0.797, "its_standard_error_over_the_cells": 0.02, "by_cell_at_300_k_w_per_m_k": {"1": 0.85, "2": 0.857, "3": 0.757, "4": 0.723, "5": 0.803, "6": 0.796}, "thermal_diffusivity_at_300_k_mm2_per_s": 0.347, "by_temperature_w_per_m_k": {"100 K": 0.406, "150 K": 0.555, "200 K": 0.664, "250 K": 0.742, "300 K": 0.797, "400 K": 0.867, "500 K": 0.905, "600 K": 0.929}}, "minimum_thermal_conductivity": {"method": "Cahill and Pohl's formula, for comparison, with the speeds of sound from Voigt's averages of VASP's r²SCAN+rVV10 elastic constants. For those a learned potential proposed how the ions follow a strain.", "known_error": "For about 75 oxides and nitrides, the value at 300 K was a median 1.0 times the measured one, and 0.7 to 1.6 for eight in ten. Such cells' Young's moduli average about a fifth under the measured ones, so the speeds are probably a tenth low.", "longitudinal_and_transverse_speeds_km_per_s": [5.12, 2.6], "at_300_k_w_per_m_k": 0.89, "at_high_temperature_w_per_m_k": 0.99}, "thermodynamics": {"method": "Our harmonic sums over the same r²SCAN+rVV10 modes of our DFT code, at constant volume.", "known_error": "They weren't checked against measurements. They leave out anharmonicity, expansion, the glass transition and the configurational entropy.", "heat_capacity_j_per_g_k": {"100 K": 0.195, "150 K": 0.286, "200 K": 0.355, "250 K": 0.404, "300 K": 0.44, "400 K": 0.485, "500 K": 0.51, "600 K": 0.525}, "vibrational_entropy_at_300_k_j_per_k_and_mole_of_atoms": 21.6, "zero_point_energy_mev_per_atom": 63.8}, "vibrations": {"method": "Our sums over the same harmonic r²SCAN+rVV10 modes and Allen–Feldman diffusivities of our DFT code, with the cells pooled. A participation ratio is 1 where all atoms share a mode's energy equally.", "known_error": "They weren't checked against measurements. In four cells of various glasses, VASP's wavenumbers agreed within about 5 cm⁻¹ (root mean square). So small a cell describes the lowest band poorly, and overstates a localised mode's participation ratio.", "columns": ["per cent of the modes", "their mean diffusivity in mm²/s", "per cent of the conductivity at 300 K", "their mean participation ratio at Γ", "per cent of the infrared intensity at Γ, by the Born charges of every cell"], "by_wavenumber_per_cm": {"0 to 50": [2.4, 0.76, 6.8, 0.17, 0.2], "50 to 100": [8.7, 0.489, 15.6, 0.2, 1.3], "100 to 150": [10.2, 0.396, 14.5, 0.29, 3.5], "150 to 200": [9.4, 0.321, 10.5, 0.42, 6.5], "200 to 250": [9.0, 0.291, 8.8, 0.44, 7.3], "250 to 300": [8.9, 0.286, 8.2, 0.42, 7.1], "300 to 350": [8.2, 0.295, 7.4, 0.38, 8.9], "350 to 400": [7.6, 0.309, 6.7, 0.38, 9.0], "400 to 450": [6.9, 0.29, 5.3, 0.35, 9.6], "450 to 500": [5.5, 0.29, 3.9, 0.31, 7.1], "500 to 550": [4.6, 0.312, 3.3, 0.29, 10.7], "550 to 600": [3.8, 0.318, 2.5, 0.27, 7.0], "600 to 650": [3.7, 0.327, 2.2, 0.28, 8.7], "650 to 700": [2.9, 0.354, 1.7, 0.29, 5.9], "700 to 750": [2.8, 0.325, 1.3, 0.23, 3.5], "750 to 800": [3.0, 0.201, 0.8, 0.18, 1.9], "800 to 850": [1.8, 0.155, 0.3, 0.09, 1.5], "850 to 900": [0.3, 0.046, 0.0, 0.04, 0.3]}}, "dielectric_response": {"method": "Perturbation theory in r²SCAN+rVV10 by our DFT code, on a shifted 2×2×2 mesh, with the ions' part from the harmonic modes at Γ. One soft mode can dominate that part in a cell, so these are medians over every cell.", "known_error": "These weren't themselves checked against measurements. In 356 oxide cells both constants were a median 2% above those of a method in VASP, whose static constant erred by about 25% against measured oxides. That one was 1.6 to 1.8 times too high for five of nine films with much La or Zr, and only 0.4 to 0.6 of the four highest measured constants, those of Nb₂O₅, SrTa₂O₆, LaLuO₃ and a bismuth borate.", "electronic_dielectric_constant": 4.54, "static_dielectric_constant": 24.5, "mean_born_charges_e": {"La": 4.31, "O": -2.53, "Ti": 4.55}}, "run_times": ["r²SCAN+rVV10 relaxation, perturbation theory with a field and Allen–Feldman sums in our DFT code, 6 runs (99 atoms): 558 to 727 s each on 16 vCPUs (AMD EPYC)."]}